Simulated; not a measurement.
{"formula": "AcMgH5", "space_group": "Cmcm", "property": "relaxed structure and formation energy", "method": {"name": "r²SCAN", "program": "dft", "known_error": "On compounds other than oxides and halides in our tests, it missed measured formation enthalpies by 0.06 eV per atom and volumes by 1.6% on average."}, "notes": ["A learned potential took the relaxation's first steps, and DFT finished it. No distortion of lower symmetry was looked for, except any that an order of spins or orbitals brings, so the crystal may be unstable against one.", "The values with spin–orbit coupling rest on a further run, with no atom moved. All the others leave it out.", "The hull is built from a list of measured and predicted phases of these elements, in the same method. Most of those were relaxed by a learned potential and then loosely by DFT, which in a few left the potential's cell as it was.", "The formation energy leaves out zero-point energy, which matters with so much hydrogen.", "A label such as H1 counts that element's sites, in the structure's order.", "The formation energy is relative to fcc Ac, hcp Mg and H₂ molecules.", "Our list of phases has no other structure of this formula, so none was compared.", "Actinium has no stable isotope, so this crystal is radioactive.", "The gap in r²SCAN is typically 20 to 30% too narrow, by our tests."], "values": {"formation_energy_eV_per_atom": -0.494, "energy_above_hull_meV_per_atom": 5, "cohesive_energy_eV_per_atom": 2.91, "band_gap_eV": 2.38, "gap_is_direct": false, "least_direct_gap_eV": 2.41, "density_g_per_cm3": 5.63, "volume_Å3_per_atom": 10.8, "magnetic_order": "none", "formation_energy_with_spin_orbit_eV_per_atom": -0.492, "band_gap_with_spin_orbit_eV": 2.39, "least_direct_gap_with_spin_orbit_eV": 2.41, "dimensions_of_bonding": 3, "is_polar": false, "nearest_neighbours_Å": {"Mg–H": 1.91, "Ac–H": 2.55}, "neighbours": {"Ac": "12 H (6 at 2.55, 2 at 2.60 and 4 at 2.63 Å)", "Mg": "8 H (2 at 1.91, 4 at 1.98 and 2 at 2.48 Å)", "H1": "2 Mg at 2.48 Å and 2 Ac at 2.55 Å", "H2": "2 Mg at 1.98 Å (107° apart) and 2 Ac at 2.55 Å", "H3": "1 Mg at 1.91 Å and 3 Ac (1 at 2.60 and 2 at 2.63 Å)"}, "shortest_distances_of_other_pairs_Å": {"Mg–Mg": 3.18, "Ac–Mg": 3.56}, "lowest_mixture_of_other_formulas": [{"formula": "AcH3", "space_group": "Fm-3m", "share_of_atoms": 0.571, "formation_energy_eV_per_atom": -0.675, "structure_is_from": "the Materials Project"}, {"formula": "MgH2", "space_group": "P4_2/mnm", "share_of_atoms": 0.429, "formation_energy_eV_per_atom": -0.265, "structure_is_from": "the Materials Project"}], "energy_above_that_mixture_meV_per_atom": 5}, "structure": {"cell": {"a": 4.575, "b": 12.958, "c": 5.103}, "sites": [["Ac", "4c", 0, 0.1474, 0.25], ["Mg", "4c", 0, 0.4265, 0.25], ["H", "4c", 0, 0.8527, 0.25], ["H", "8e", 0.2442, 0, 0], ["H", "8f", 0, 0.3203, 0.51]], "relaxed_in": "r²SCAN", "before_relaxation": {"source": "a guess, made by putting other elements into another crystal's structure, and relaxing or resizing it with learned potentials", "space_group": "Cmcm", "cell": {"a": 4.57, "b": 13.044, "c": 5.163}, "sites": [["Ac", "4c", 0, 0.1449, 0.25], ["Mg", "4c", 0, 0.425, 0.25], ["H", "4c", 0, 0.8584, 0.25], ["H", "8e", 0.2483, 0, 0], ["H", "8f", 0, 0.319, 0.5066]]}}, "notes_on_the_results": {"notes": ["Through its 12 H, Ac shares faces with 4 Mg, edges with 8 Ac and 3 Mg, and corners with 2 Ac. Through its 8 H, Mg shares faces with 4 Ac, edges with 3 Ac and 2 Mg, and corners with 2 Mg.", "The relaxed crystal is itself among the listed phases, one built by analogy with a form of LaMgH₅.", "No moments survive from a start with parallel spins.", "The band gap is indirect, from a point near k = (0.14, 0.96, 0) to a point near k = (0.26, 0, 0). The least direct gap lies at a point near k = (0.23, 0, 0). Here k is in the reciprocal axes of the conventional cell."]}, "run_times": {"relaxation_and_ground_state": ["The learned potential PET-MAD, first guess at the structure, which DFT may not use (14 atoms): 10 s on 4 vCPUs (Intel Xeon).", "r²SCAN single point, 3 runs (14 atoms): from 3 s (48 k-points) to 16 s (75 k-points, spin-polarised) on 4 vCPUs, summing to 29 s.", "r²SCAN relaxation (14 atoms, 75 k-points, 7 steps): 17 s on 4 vCPUs (AMD EPYC).", "r²SCAN single point with band energies, 3 runs (14 atoms, 75 k-points): from 4 s (bands at 18 k-points) to 12 s (bands at 84 k-points) on 4 vCPUs, summing to 21 s.", "r²SCAN+SOC single point with band energies (14 atoms, 48 k-points, bands at 15 k-points): 12 s on 16 vCPUs (Intel Xeon).", "Together these used 8.3 vCPU-minutes."]}}